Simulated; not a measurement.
{"formula": "NbV2Rh", "space_group": "P4_2/mmc", "property": "plasma frequency and Fermi velocity", "method": {"name": "r²SCAN", "program": "The DFT code and BoltzTraP2 26.3.1", "known_error": "In our tests on 28 metals, its plasma frequencies missed the measured ones by 13% in the median and were mostly too high, most of all in the magnets Fe and FeSn, at 1.7 and 2.6 times the measured."}, "notes": ["BoltzTraP2 interpolated the bands from 180 irreducible k-points. The sums over the Fermi surface are at 300 K, without spin–orbit coupling. The plasma frequency is Drude's, unscreened. All electrons are taken to have one mean free path λ, which isn't calculated. Correlations that make electrons heavier are left out."], "structure": {"cell": {"a": 4.865, "c": 4.968}, "sites": [["Nb", "2e", 0, 0, 0.25], ["V", "4k", 0.254, 0.5, 0.5], ["Rh", "2c", 0, 0.5, 0]], "relaxed_in": "r²SCAN", "starting_structure": "a calculated one from the Open Quantum Materials Database"}, "values": {"plasma_frequency_eV": 3.61, "rms_fermi_velocity_1e5_m_per_s": 3.55, "resistivity_times_mean_free_path_1e-16_ohm_m2": 14.3, "lowest_plasma_frequency_eV": 3.54, "highest_plasma_frequency_eV": 3.73, "resistivity_times_mean_free_path_along_best_axis_1e-16_ohm_m2": 13.5, "resistivity_times_mean_free_path_along_worst_axis_1e-16_ohm_m2": 14.7}, "ground_state": {"method": "r²SCAN", "program": "dft", "energy_above_hull_meV_per_atom": 77, "magnetic_order": "none"}, "notes_on_the_results": {"notes": ["The plasma frequency is 3.54 eV in the ab plane and 3.73 along c, with a root mean square of 3.61. On their own k-mesh, these sums have 0.58 states per eV and atom at the Fermi level.", "The resistivity times λ is 14.7 × 10⁻¹⁶ Ω m² in the ab plane and 13.5 along c, with a harmonic mean of 14.3."]}, "run_times": {"this_property": ["r²SCAN single point with band energies, 2 runs (8 atoms, 360 k-points): 15 s (bands at 70 k-points) and 20 s (bands at 180 k-points) on 4 vCPUs (Intel Xeon).", "r²SCAN single point with band energies (8 atoms, 360 k-points, bands at 320 k-points): 12 s on 16 vCPUs (Intel Xeon).", "BoltzTraP2, band interpolation and Boltzmann transport, 2 runs (8 atoms): 6 s (7 bands, 70 irreducible k-points) and 7 s (9 bands, 180 irreducible k-points) on 4 vCPUs (AMD EPYC).", "Together these used 6.4 vCPU-minutes."]}}